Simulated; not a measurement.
{"formula": "K2PuSi2O6", "space_group": "R-3m", "property": "relaxed structure and formation energy", "method": {"name": "r²SCAN", "program": "dft", "known_error": "On compounds of Pa to Cm in our tests, with or without rVV10, it missed over 50 measured formation enthalpies by 0.07 to 0.08 eV per atom and 147 volumes by 2.2% on average."}, "notes": ["A learned potential took the relaxation's first steps, and DFT finished it. No distortion of lower symmetry was looked for, except any that an order of spins or orbitals brings, so the crystal may be unstable against one.", "The values with spin–orbit coupling rest on a further run, with no atom moved and the spins started along c. All the others leave it out. With Pa to Cm we haven't tested the coupling's effect on the formation energy against measurement, and it can differ much between functionals and between programs.", "The hull is built from a list of measured and predicted phases of these elements, in the same method. Most of those were relaxed by a learned potential and then loosely by DFT, which in a few left the potential's cell as it was.", "In our tests the cohesive energies of Th to Cm missed by up to 1 eV per atom.", "The density takes Pu's mass number as 244.", "Our list of phases has no other structure of this formula, so none was compared.", "A partly filled 5f shell has several states in r²SCAN, and a calculation can end in one that is up to 0.1 eV per atom above the lowest, with another gap and another ranking of the magnetic orders.", "The moments on plutonium are the spins alone, without the orbital moment, which opposes the spin and is usually as large or larger. The real moments on plutonium, and their order, may be quite different, or they may vanish.", "Plutonium has no stable isotope, so this crystal is radioactive.", "Its gap is called direct or indirect in the zone of the magnetic cell, which is twice as large as the crystal's primitive cell and folds its bands. r²SCAN puts the filled 5f levels of plutonium too high and the empty ones too low, so the real gap may be much wider than r²SCAN's, as it was by 1.5 to 2 eV in our tests of three dioxides.", "With spin–orbit coupling a gap in r²SCAN is usually too narrow, so it needn't be nearer the real one than the gap without.", "r²SCAN can choose the wrong magnetic order, or give one to a crystal that really has none."], "caution": "Some of these results are doubtful; see the notes after them.", "structure": {"cell": {"a": 5.814, "c": 17.85}, "sites": [["K", "6c", 0, 0, 0.2206], ["Pu", "3a", 0, 0, 0], ["Si", "6c", 0, 0, 0.4347], ["O", "18h", 0.1549, 0.8451, 0.5926]], "relaxed_in": "r²SCAN", "before_relaxation": {"source": "a calculated one from the Alexandria database", "space_group": "R-3m", "cell": {"a": 5.847, "c": 17.936}, "sites": [["K", "6c", 0, 0, 0.2201], ["Pu", "3a", 0, 0, 0], ["Si", "6c", 0, 0, 0.4344], ["O", "18h", 0.1558, 0.8442, 0.5926]]}}, "values": {"formation_energy_eV_per_atom": -2.748, "energy_above_hull_meV_per_atom": 93, "cohesive_energy_eV_per_atom": 5.6, "band_gap_eV": 1.13, "gap_is_direct": false, "least_direct_gap_eV": 1.24, "density_g_per_cm3": 4.52, "volume_Å3_per_atom": 15.84, "magnetic_order": "antiferromagnetic", "kind_of_order_is_decided_in_this_method": true, "net_moment_μB_per_formula_unit": 0.0, "formation_energy_with_spin_orbit_eV_per_atom": -2.759, "band_gap_with_spin_orbit_eV": 1.02, "dimensions_of_bonding": 3, "is_polar": false, "nearest_neighbours_Å": {"Si–O": 1.63, "Pu–O": 2.23, "K–O": 2.99}, "neighbours": {"K": "9 O (6 at 2.99 and 3 at 3.17 Å) [3 more O at 3.68 Å]", "Pu": "6 O at 2.23 Å [PuO₆ octahedron]", "Si": "3 O at 1.63 Å and 1 Si at 2.33 Å [SiO₃, with angles of 111°]", "O": "1 Si at 1.63 Å, 1 Pu at 2.23 Å and 3 K (2 at 2.99 and 1 at 3.17 Å)"}, "shortest_distances_of_other_pairs_Å": {"K–Si": 3.36, "Pu–Si": 3.81, "K–K": 3.87, "K–Pu": 3.91}, "lowest_mixture_of_other_formulas": [{"formula": "K3PuSi2O7", "space_group": "P6_3/mmc", "share_of_atoms": 0.768, "formation_energy_eV_per_atom": -2.822, "structure_is_by_analogy": true}, {"formula": "Pu2Si2O7", "space_group": "P2_1/m", "share_of_atoms": 0.175, "formation_energy_eV_per_atom": -3.292, "structure_is_by_analogy": true}, {"formula": "K2Si4O9", "space_group": "P6_3/m", "share_of_atoms": 0.034, "formation_energy_eV_per_atom": -2.862, "structure_is_from": "the Materials Project"}, {"formula": "Si", "share_of_atoms": 0.023}], "energy_above_that_mixture_meV_per_atom": 93}, "notes_on_the_results": {"notes": ["Through its 6 O, Pu shares corners with 6 Si. Through its 3 O, Si shares corners with 3 Pu. That count leaves out K.", "The formation energy is relative to bcc K, distorted δ-Pu (not its usual form, antiferromagnetic in r²SCAN, unlike the real metal), diamond Si and O₂ molecules.", "In its magnetic order, a distortion strains the crystal by up to 0.6%, which is averaged out in the structure that is given.", "A run with spin–orbit coupling can settle in several states, so it was started both afresh and from the saved density of a run without the coupling. The start from the density gives the values with the coupling, since it ended 24 meV per Pu atom below the fresh start, which had a gap of 1.15 eV. These starts can't rule out a still lower state. Each run that read the density was on the DFT code, and its time includes a repeat of the run that saved it."]}, "run_times": {"relaxation_and_ground_state": ["The learned potential PET-OMat, first guess at the structure, which DFT may not use (11 atoms): 8 s on 4 vCPUs (AMD EPYC).", "r²SCAN single point, 5 runs (spin-polarised): from 19 s (11 atoms, 100 k-points, light settings) to 40 s (11 atoms, 245 k-points) on 4 vCPUs (Intel Xeon), summing to 2.3 min.", "r²SCAN single point, 6 runs (spin-polarised): from 16 s (22 atoms, 64 k-points, light settings) to 77 s (22 atoms, 120 k-points) on 16 vCPUs, summing to 3.6 min.", "r²SCAN relaxation, 2 runs (spin-polarised): 38 s (11 atoms, 100 k-points, 8 steps) and 73 s (22 atoms, 30 k-points, 6 steps) on 16 vCPUs (Intel Xeon).", "r²SCAN single point with band energies, 3 runs (22 atoms, spin-polarised): from 13 s (24 k-points, bands at 10 k-points) to 1.9 min (120 k-points, bands at 65 k-points) on 16 vCPUs, summing to 3.4 min.", "r²SCAN+SOC single point with band energies (22 atoms, 24 k-points, bands at 10 k-points): 2.1 min on 16 vCPUs (Intel Xeon).", "r²SCAN+SOC single point with band energies, 2 runs (22 atoms, 24 k-points): 6.3 min (bands at 10 k-points) and 77 min (with a search for the band edges over many further k-points) on 4 vCPUs (Intel Xeon).", "Together these used 8.7 vCPU-hours."]}}